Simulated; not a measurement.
{"formula": "C3H10N9NaO5", "space_group": "Pc", "property": "electric field gradients and quadrupole couplings", "method": {"name": "r²SCAN+rVV10", "program": "dft", "known_error": "In our tests on 74 crystals, 83 quadrupole couplings of various elements lay typically 10% from the measured ones, and within 25% four times in five, though small ones can be far off."}, "notes": ["The gradients are for atoms at rest. Vzz is the tensor's principal value of largest size. A coupling is the size of eQVzz/h, for the isotope's tabulated quadrupole moment Q (Stone, IAEA, INDC(NDS)-0833, 2021). A site's number counts its element's sites in the structure's order.", "Our tests had no ²H, and no ¹⁴N in a molecule. Where water or a CH₃, NH₃ or NH₄ group turns, a measured coupling is an average, and can be far smaller.", "The remaining notes are on the crystal's structure and ground state.", "The gap in r²SCAN+rVV10 is typically 20 to 30% too narrow, by our tests."], "caution": "Some of these results are doubtful; see the notes after them.", "structure": {"cell": {"a": 11.634, "b": 3.438, "c": 15.037, "beta": 121.76}, "sites": [["Na", "2a", -0.0013, 0.0576, -0.0014], ["C", "2a", 0.3614, 0.247, 0.215], ["C", "2a", 0.4329, 0.3126, 0.1603], ["C", "2a", 0.5751, 0.209, 0.2104], ["O", "2a", 0.0035, 0.264, 0.749], ["O", "2a", 0.0779, 0.4236, 0.4384], ["O", "2a", 0.4331, 0.4777, 0.5213], ["O", "2a", 0.6393, 0.2953, 0.9782], ["O", "2a", 0.9026, 0.4532, 0.5469], ["N", "2a", 0.2086, 0.8846, 0.746], ["N", "2a", 0.2334, 0.1208, 0.1693], ["N", "2a", 0.3156, 0.7679, 0.8331], ["N", "2a", 0.3625, 0.4629, 0.0678], ["N", "2a", 0.4143, 0.3171, 0.3167], ["N", "2a", 0.6505, 0.1979, 0.1663], ["N", "2a", 0.6538, 0.0939, 0.3095], ["N", "2a", 0.7737, 0.0755, 0.2378], ["N", "2a", 0.7748, 0.0149, 0.3234], ["H", "2a", 0.0568, 0.4811, 0.8699], ["H", "2a", 0.0757, 0.1032, 0.7512], ["H", "2a", 0.1755, 0.4543, 0.4849], ["H", "2a", 0.3679, 0.3623, 0.4488], ["H", "2a", 0.5617, 0.4457, 0.9231], ["H", "2a", 0.6446, 0.0814, 0.938], ["H", "2a", 0.627, 0.2455, 0.09], ["H", "2a", 0.807, 0.4875, 0.0167], ["H", "2a", 0.9375, 0.4143, 0.6217], ["H", "2a", 0.9345, 0.0845, 0.7422]], "relaxed_in": "r²SCAN+rVV10", "starting_structure": "a measured one from the Crystallography Open Database"}, "values": {"sites": {"Na": {"Vzz_1e21_V_per_m2": 1.16, "asymmetry": 0.48, "Vzz_axis": "at 88° to its shortest bond (to O)", "isotope": "23Na", "quadrupole_coupling_size_MHz": 2.91, "highest_NQR_line_MHz": 1.51}, "C1": {"Vzz_1e21_V_per_m2": -0.8, "asymmetry": 0.94}, "C2": {"Vzz_1e21_V_per_m2": -0.99, "asymmetry": 0.39}, "C3": {"Vzz_1e21_V_per_m2": -1.83, "asymmetry": 0.19}, "O1": {"Vzz_1e21_V_per_m2": -11.5, "asymmetry": 0.95, "isotope": "17O", "quadrupole_coupling_size_MHz": 7.14, "highest_NQR_line_MHz": 1.9}, "O2": {"Vzz_1e21_V_per_m2": -13.1, "asymmetry": 0.85, "isotope": "17O", "quadrupole_coupling_size_MHz": 8.13, "highest_NQR_line_MHz": 2.21}, "O3": {"Vzz_1e21_V_per_m2": 19.7, "asymmetry": 0.29, "isotope": "17O", "quadrupole_coupling_size_MHz": 12.2, "highest_NQR_line_MHz": 3.61}, "O4": {"Vzz_1e21_V_per_m2": -12.8, "asymmetry": 0.8, "isotope": "17O", "quadrupole_coupling_size_MHz": 7.95, "highest_NQR_line_MHz": 2.17}, "O5": {"Vzz_1e21_V_per_m2": -13.1, "asymmetry": 0.83, "isotope": "17O", "quadrupole_coupling_size_MHz": 8.13, "highest_NQR_line_MHz": 2.21}, "N1": {"Vzz_1e21_V_per_m2": -8.25, "asymmetry": 0.6, "isotope": "14N", "quadrupole_coupling_size_MHz": 4.08, "highest_NQR_line_MHz": 3.67}, "N2": {"Vzz_1e21_V_per_m2": -8.46, "asymmetry": 0.43, "isotope": "14N", "quadrupole_coupling_size_MHz": 4.18, "highest_NQR_line_MHz": 3.58}, "N3": {"Vzz_1e21_V_per_m2": -7.37, "asymmetry": 0.79, "isotope": "14N", "quadrupole_coupling_size_MHz": 3.64, "highest_NQR_line_MHz": 3.45}, "N4": {"Vzz_1e21_V_per_m2": -11.2, "asymmetry": 0.39, "isotope": "14N", "quadrupole_coupling_size_MHz": 5.52, "highest_NQR_line_MHz": 4.68}, "N5": {"Vzz_1e21_V_per_m2": -7.8, "asymmetry": 0.49, "isotope": "14N", "quadrupole_coupling_size_MHz": 3.86, "highest_NQR_line_MHz": 3.36}, "N6": {"Vzz_1e21_V_per_m2": 4.97, "asymmetry": 0.53, "isotope": "14N", "quadrupole_coupling_size_MHz": 2.46, "highest_NQR_line_MHz": 2.17}, "N7": {"Vzz_1e21_V_per_m2": -8.86, "asymmetry": 0.37, "isotope": "14N", "quadrupole_coupling_size_MHz": 4.38, "highest_NQR_line_MHz": 3.69}, "N8": {"Vzz_1e21_V_per_m2": -8.74, "asymmetry": 0.62, "isotope": "14N", "quadrupole_coupling_size_MHz": 4.32, "highest_NQR_line_MHz": 3.91}, "N9": {"Vzz_1e21_V_per_m2": -9.57, "asymmetry": 0.38, "isotope": "14N", "quadrupole_coupling_size_MHz": 4.73, "highest_NQR_line_MHz": 3.99}, "H1": {"Vzz_1e21_V_per_m2": 3.35, "asymmetry": 0.13, "isotope": "2H", "quadrupole_coupling_size_MHz": 0.231, "highest_NQR_line_MHz": 0.181}, "H2": {"Vzz_1e21_V_per_m2": 2.97, "asymmetry": 0.1, "isotope": "2H", "quadrupole_coupling_size_MHz": 0.206, "highest_NQR_line_MHz": 0.159}, "H3": {"Vzz_1e21_V_per_m2": 3.57, "asymmetry": 0.12, "isotope": "2H", "quadrupole_coupling_size_MHz": 0.247, "highest_NQR_line_MHz": 0.193}, "H4": {"Vzz_1e21_V_per_m2": 1.88, "asymmetry": 0.32, "isotope": "2H", "quadrupole_coupling_size_MHz": 0.13, "highest_NQR_line_MHz": 0.108}, "H5": {"Vzz_1e21_V_per_m2": 3.03, "asymmetry": 0.14, "isotope": "2H", "quadrupole_coupling_size_MHz": 0.21, "highest_NQR_line_MHz": 0.164}, "H6": {"Vzz_1e21_V_per_m2": 3.81, "asymmetry": 0.1, "isotope": "2H", "quadrupole_coupling_size_MHz": 0.263, "highest_NQR_line_MHz": 0.204}, "H7": {"Vzz_1e21_V_per_m2": 2.36, "asymmetry": 0.12, "isotope": "2H", "quadrupole_coupling_size_MHz": 0.163, "highest_NQR_line_MHz": 0.127}, "H8": {"Vzz_1e21_V_per_m2": 3.62, "asymmetry": 0.11, "isotope": "2H", "quadrupole_coupling_size_MHz": 0.25, "highest_NQR_line_MHz": 0.194}, "H9": {"Vzz_1e21_V_per_m2": 3.26, "asymmetry": 0.14, "isotope": "2H", "quadrupole_coupling_size_MHz": 0.225, "highest_NQR_line_MHz": 0.177}, "H10": {"Vzz_1e21_V_per_m2": 3.72, "asymmetry": 0.08, "isotope": "2H", "quadrupole_coupling_size_MHz": 0.257, "highest_NQR_line_MHz": 0.198}}}, "ground_state": {"method": "r²SCAN+rVV10", "program": "dft", "energy_above_hull_meV_per_atom": 256, "magnetic_order": "none"}, "notes_on_the_results": {"notes": ["Where the asymmetry is near 1, Vzz's sign and axis say little.", "The remaining notes are on the crystal's structure and ground state.", "Its volume ends 5% smaller than in the measured structure from which it began. The calculation leaves out thermal and zero-point expansion."]}, "run_times": {"this_property": ["r²SCAN+rVV10 single point with electric field gradients (56 atoms, 72 k-points): 40 s on 16 vCPUs (AMD EPYC)."]}}